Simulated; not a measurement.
{"formula": "Ba3MnTi2O9", "space_group": "P-3m1", "property": "orbital make-up of the electronic states", "method": {"name": "r²SCAN+U (U = 1.7 eV on Mn and 1.4 eV on Ti), with Löwdin's projections of the states", "program": "our DFT code", "known_error": "In our tests on eleven compounds of Cr to Ni, VASP's U, which acts on other orbitals than our DFT code's, gave the d states 1 to 9 points more of the valence edge, in one made the lowest empty state another band's, and moved the d states' centre up by up to 0.4 eV and the anion's p down by up to 0.6 in the five where those were compared, while another choice of orbitals often changes a share by 10 to 60% of itself."}, "notes": ["Our DFT code projects the states on free atoms' orbitals, made orthogonal by Löwdin's method, and our own script averages over energy, so counts and shares are approximate.", "A shell's centre is the mean energy of the middle 80% of its filled states, over all its element's atoms, and its marks are the means around their 10% and 90% points. Its count includes its share of the bonds, so a formally empty shell has one too.", "What a shell has below the lowest energy that is counted, as in the 2s bands of N, O and F, is left out, so its count can be short.", "Energies are from the valence-band top, and states are counted down to −12 eV, or −17 for Ba 5p. A shell may have gaps between its marks, so its centre is a mean and needn't be a level. Weight in a distant band can pull a mark far out, and the centre too.", "The U lowers the filled states of the shell that it acts on and raises the empty ones, so these figures depend on its size.", "The shares of the highest filled and the lowest empty state are means over any states that are degenerate with them. Those within 0.3 eV can differ, since a flatter band nearby can outweigh that state.", "The rest of the states lies in shells that aren't named, such as most elements' outer s, or in no orbital, as between the atoms. Most metals' empty p shells aren't projected on, so their neighbours' counts and shares take in part of that weight.", "The empty d shell of Ba is projected on for the shares, and not for the counts.", "The d shell of Ba is wide enough to take in part of the neighbours' states, so its weight in the filled states can be too high.", "These states are calculated without spin–orbit coupling, which would split Ba 5p.", "The remaining notes are on the crystal's structure and ground state.", "In our tests on oxides, the gap in r²SCAN with a U missed measured ones by 0.5 eV on average, and was about as often too wide as too narrow.", "r²SCAN+U can choose the wrong magnetic order, or give one to a crystal that really has none."], "values": {"filled_shells": {"Ba 5p": {"electrons_per_atom": 5.9, "centre_eV": -9.86, "lower_mark_eV": -10.3, "upper_mark_eV": -7.6}, "Mn 3d": {"electrons_per_atom": 4.8, "centre_eV": -3.96, "lower_mark_eV": -4.8, "upper_mark_eV": -1.2}, "Ti 3d": {"electrons_per_atom": 2.0, "centre_eV": -2.98, "lower_mark_eV": -4.7, "upper_mark_eV": -1.4}, "O 2p": {"electrons_per_atom": 5.1, "centre_eV": -2.03, "lower_mark_eV": -4.3, "upper_mark_eV": -0.5}}, "shares_within_0.3_eV_of_the_valence_band_top_percent": {"O 2p": 96, "Ba 5d": 2, "Mn 3d": 1, "the rest": 2}, "shares_within_0.3_eV_of_the_conduction_band_bottom_percent": {"Mn 3d": 47, "O 2p": 33, "Ti 3d": 12, "the rest": 8}, "shares_of_the_highest_filled_state_percent": {"O 2p": 99, "the rest": 1}, "shares_of_the_lowest_empty_state_percent": {"Mn 3d": 47, "O 2p": 24, "Ti 3d": 20, "the rest": 9}}, "structure": {"cell": {"a": 5.607, "c": 6.868}, "sites": [["Ba", "1a", 0, 0, 0], ["Ba", "2d", "1/3", "2/3", 0.3359], ["Mn", "1b", 0, 0, 0.5], ["Ti", "2d", "1/3", "2/3", 0.8313], ["O", "3e", 0.5, 0, 0], ["O", "6i", 0.1643, 0.8357, 0.6641]], "relaxed_in": "r²SCAN+U (U = 1.7 eV on Mn and 1.4 eV on Ti)", "starting_structure": "a calculated one from the Alexandria database"}, "ground_state": {"method": "r²SCAN+U", "program": "our DFT code", "energy_above_hull_meV_per_atom": 43, "magnetic_order": "antiferromagnetic"}, "notes_on_the_results": {"notes": ["The highest energy at which Ba 5p holds most of the states is −9.46 eV, and the next band begins 4.35 eV above that."]}, "run_times": {"this_property": ["Our DFT code, r²SCAN+U single point with density of states, 2 runs (30 atoms, 60 k-points, 480-point k-mesh for the density of states, spin-polarised): 2.8 to 5.7 min each on 16 vCPUs (AMD EPYC).", "Of these, the runs added for the analysis of the shells (methods run: r²SCAN+U) used 91 vCPU-minutes.", "Of these, the runs added for the analysis of the band edges (methods run: r²SCAN+U) used 44 vCPU-minutes.", "A calculation may also rest on runs that weren't added for it."]}}